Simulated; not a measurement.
{"formula": "Rb2NaFeF6", "space_group": "Fm-3m", "property": "magnetic ordering temperature, exchange couplings and magnons", "method": {"name": "r²SCAN+U (U = 2.5 eV on Fe) fit to collinear orders' energies, with a classical Monte Carlo", "program": "The DFT code and UppASD 6.0.2", "known_error": "On oxides and fluorides with a U it was mostly too low, and came within a quarter of the measured ordering temperature for 7 of 9 in our first test but only 1 of 11 in a second, where it gave 0.1 to 2 times the measured one, and it was far too high for a ferromagnetic iodide."}, "notes": ["These values belong to the calculated collinear order, which may well not be the real one, and another order would have others.", "The couplings are from the energies of collinear orders, with the relaxed crystal held. 10 runs were made, in cells of up to 40 atoms. The k-meshes have 16 to 36 points.", "The model leaves out anisotropy, which can hold a collinear order against a small gain.", "The Curie–Weiss temperature is much rougher than an ordering temperature, and can have the wrong sign where couplings compete.", "A coupling's neighbours are the number of such pairs that an atom of its first site has, on average.", "With the same couplings, quantum spins S would have mean-field and Curie–Weiss temperatures (S + 1)/S times as large as these classical ones.", "With a U the couplings and magnons may still be too strong. Classical spins order too low, which can hide that in the temperature.", "The remaining notes are on the crystal's structure and ground state.", "In our tests on five chlorides and bromides, the gap in r²SCAN with a U was up to 1.5 eV too narrow. We have tested no fluoride, whose gap may be several eV too narrow.", "r²SCAN+U can choose the wrong magnetic order, or give one to a crystal that really has none."], "caution": "Some of these results are doubtful; see the notes after them.", "structure": {"cell": {"a": 8.444}, "sites": [["Rb", "8c", 0.25, 0.25, 0.25], ["Na", "4a", 0, 0, 0], ["Fe", "4b", 0.5, 0.5, 0.5], ["F", "24e", 0.2694, 0, 0]], "relaxed_in": "r²SCAN+U (U = 2.5 eV on Fe)", "starting_structure": "a measured one from the Crystallography Open Database"}, "values": {"neel_temperature_K": null, "mean_field_temperature_K": null, "curie_weiss_temperature_K": -4.2, "model_keeps_the_order": false, "magnon_bandwidth_meV": null, "mean_spins_with_what_they_induce_μB": {"Fe": 5.0}, "chief_couplings": [{"pair": "Fe–Fe", "distance_Å": 5.97, "neighbours": 12, "spins": "67% opposed", "J_meV": -0.09}, {"pair": "Fe–Fe", "distance_Å": 8.44, "neighbours": 6, "spins": "parallel", "J_meV": 0.0}]}, "ground_state": {"method": "r²SCAN+U", "program": "dft", "energy_above_hull_meV_per_atom": 0, "magnetic_order": "antiferromagnetic"}, "notes_on_the_results": {"notes": ["They are fitted to E = −Σ J e·e over pairs of unit vectors, so a positive J favours parallel spins. There are 2 couplings, out to 8.4 Å, which take in those of longer bonds. The fit misses the energies by 0.00 meV per spin, where those energies span 0.72 meV per spin.", "All of one atom's couplings add up to: Fe +0.34 meV. In such a sum each counts as positive where it favours this order. In the model, parallel spins lie 0.71 meV per spin above this order, with the structure held.", "Cooled in UppASD, the model ends in another collinear order, 0.01 meV per spin below this order. That gain is 4.2% of the cooled state's energy. In that state the Fe–Fe pairs at 5.97 Å that are opposed in this order have a mean cosine of −0.50, and the Fe–Fe pairs at 5.97 Å that are parallel in this order have a mean cosine of 0.00.", "In a classical Monte Carlo (UppASD) the cooled state orders at 0.49 K, against 1.4 K in mean field. Since that state isn't the collinear order that was calculated, neither of its temperatures is given as a value."]}, "run_times": {"this_property": ["r²SCAN+U single point, 6 runs (spin-polarised): from 10 s (20 atoms, 32 k-points) to 19 s (40 atoms, 16 k-points) on 4 vCPUs (AMD EPYC), summing to 86 s.", "r²SCAN+U single point, 4 runs (40 atoms, 16 k-points, spin-polarised): 10 to 13 s each on 16 vCPUs (AMD EPYC), summing to 44 s.", "UppASD, classical Heisenberg Monte Carlo temperature scan with the model's ground state (2 spins and 18 couplings per cell, supercells of some thousands of spins): 40 s on 16 vCPUs (AMD EPYC).", "Together these used 28 vCPU-minutes."]}}